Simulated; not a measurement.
{"formula": "CoVAsO6", "space_group": "P-31c", "property": "phonon spectrum", "method": {"name": "harmonic phonons by finite displacements in r²SCAN+U", "program": "Our DFT code for the forces and phonopy 4.13 for the interpolation, with our own scripts for the force constants and sums", "known_error": "In our tests of r²SCAN, 11 of 136 crystals with a measured structure had an imaginary mode, and in 7 crystals whose lowest mode was at 20i to 73i cm⁻¹, VASP's lay within 9 cm⁻¹ of it."}, "notes": ["The force constants are from frozen waves at 4 distinct wavevectors, on a superlattice that is at least 9 Å across.", "The LO–TO splitting is from Born charges and ε∞ found by perturbation theory in our DFT code with PBEsol+U, on the crystal as relaxed in PBEsol+U, with a U of 3.32 eV on Co and 2.4 eV on V, so the longitudinal modes and the highest frequency are less sure than the rest.", "The zone's boundary is listed only where a wave doubles the cell.", "The dispersion's lines are in the reciprocal axes of the conventional cell, and run from Γ up to the wave that doubles the primitive cell. A point with * is interpolated, which is least sure for the lowest branches, and can make a real mode imaginary. At ζ = 0 the longitudinal modes have their shift for that direction. On a superlattice under 10 Å across, a low mode with * can be off by half or more, as one was in our test of HfVGe.", "A negative frequency is an imaginary one.", "The remaining notes are on the crystal's structure and ground state.", "In our tests on oxides, the gap in r²SCAN with a U missed measured ones by 0.5 eV on average, and was about as often too wide as too narrow.", "r²SCAN+U can choose the wrong magnetic order, or give one to a crystal that really has none."], "caution": "Some of these results are doubtful; see the notes after them.", "structure": {"cell": {"a": 4.847, "c": 8.873}, "sites": [["Co", "2b", 0, 0, 0], ["V", "2c", "1/3", "2/3", 0.25], ["As", "2d", "2/3", "1/3", 0.25], ["O", "12i", 0.0071, 0.3657, 0.6365]], "relaxed_in": "r²SCAN+U (U = 2.3 eV on Co and 1 eV on V)", "starting_structure": "a calculated one from the Alexandria database"}, "values": {"has_imaginary_modes": true, "most_imaginary_frequency_cm-1": -82, "most_imaginary_at": "Γ", "highest_frequency_cm-1": 739, "optical_frequencies_at_gamma_cm-1": [-82, 62, 96, 96, 158, 158, 170, 186, 205, 205, 210, 263, 263, 298, 298, 308, 308, 316, 316, 320, 344, 390, 390, 395, 395, 398, 425, 488, 488, 509, 509, 512, 512, 526, 526, 549, 549, 561, 563, 563, 580, 591, 673, 673, 679, 683, 691, 691, 724, 726, 731], "frequencies_at_zone_boundary_cm-1": {"A": [59, 59, 59, 59, 72, 72, 109, 109, 186, 186, 186, 186, 225, 225, 279, 279, 279, 279, 313, 313, 313, 313, 330, 330, 392, 392, 392, 392, 414, 414, 496, 496, 496, 496, 528, 528, 528, 528, 549, 549, 549, 549, 571, 571, 681, 681, 683, 683, 683, 683, 723, 723, 728, 728], "M": [60, 94, 108, 128, 136, 144, 149, 161, 166, 180, 182, 218, 238, 247, 248, 264, 271, 297, 298, 298, 338, 341, 353, 355, 364, 378, 386, 393, 434, 439, 455, 463, 505, 522, 529, 532, 549, 559, 572, 572, 579, 589, 611, 614, 636, 656, 668, 683, 691, 696, 710, 719, 734, 739], "L": [90, 90, 105, 105, 135, 135, 166, 166, 174, 174, 196, 196, 238, 238, 259, 259, 279, 279, 304, 304, 343, 343, 356, 356, 364, 364, 389, 389, 444, 444, 452, 452, 511, 511, 537, 537, 554, 554, 565, 565, 596, 596, 604, 604, 653, 653, 671, 671, 693, 693, 718, 718, 733, 733]}, "dispersion_cm-1": {"(ζ, 0, 0)": {"ζ = 0": [-82, 0, 0, 0, 62, 96, 96, 158, 168, 170, 186, 205, 206, 210, 263, 263, 298, 298, 308, 316, 316, 320, 344, 390, 390, 395, 395, 398, 413, 425, 488, 509, 509, 512, 512, 519, 526, 549, 549, 561, 563, 563, 580, 591, 673, 673, 679, 681, 683, 691, 716, 724, 726, 731], "ζ = 1/4*": [-10, 43, 69, 89, 112, 138, 140, 152, 171, 177, 187, 191, 204, 207, 258, 276, 281, 292, 308, 315, 345, 347, 355, 370, 378, 389, 392, 400, 431, 434, 455, 478, 510, 515, 526, 536, 540, 544, 559, 562, 576, 582, 584, 600, 663, 673, 674, 682, 682, 687, 716, 718, 731, 734], "ζ = 1/2": [60, 94, 108, 128, 136, 144, 149, 161, 166, 180, 182, 218, 238, 247, 248, 264, 271, 297, 298, 298, 338, 341, 353, 355, 364, 378, 386, 393, 434, 439, 455, 463, 505, 522, 529, 532, 549, 559, 572, 572, 579, 589, 611, 614, 636, 656, 668, 683, 691, 696, 710, 719, 734, 739]}, "(ζ, ζ, 0)": {"ζ = 0": [-82, 0, 0, 0, 62, 96, 96, 158, 168, 170, 186, 205, 206, 210, 263, 263, 298, 298, 308, 316, 316, 320, 344, 390, 390, 395, 395, 398, 413, 425, 488, 509, 509, 512, 512, 519, 526, 549, 549, 561, 563, 563, 580, 591, 673, 673, 679, 681, 683, 691, 716, 724, 726, 731], "ζ = 1/3*": [99, 99, 138, 144, 144, 145, 159, 159, 160, 160, 204, 204, 251, 251, 258, 268, 268, 284, 308, 308, 318, 318, 352, 352, 373, 373, 389, 401, 432, 443, 452, 463, 514, 514, 520, 536, 536, 536, 572, 572, 594, 619, 619, 622, 632, 632, 671, 671, 697, 697, 714, 727, 734, 734], "ζ = 1/2": [60, 94, 108, 128, 136, 144, 149, 161, 166, 180, 182, 218, 238, 247, 248, 264, 271, 297, 298, 298, 338, 341, 353, 355, 364, 378, 386, 393, 434, 439, 455, 463, 505, 522, 529, 532, 549, 559, 572, 572, 579, 589, 611, 614, 636, 656, 668, 683, 691, 696, 710, 719, 734, 739]}, "(0, 0, ζ)": {"ζ = 0": [0, 0, 0, 62, 79, 96, 96, 158, 158, 170, 205, 205, 210, 221, 263, 263, 298, 298, 308, 308, 316, 316, 322, 344, 390, 390, 395, 395, 398, 425, 488, 488, 509, 509, 512, 512, 526, 526, 549, 549, 561, 563, 563, 581, 673, 673, 679, 683, 691, 691, 709, 724, 726, 731], "ζ = 1/4*": [30, 30, 57, 65, 77, 84, 84, 150, 169, 169, 200, 200, 219, 224, 267, 267, 292, 292, 310, 310, 316, 316, 324, 339, 390, 390, 394, 394, 403, 422, 490, 490, 504, 504, 518, 518, 529, 529, 548, 548, 558, 558, 564, 578, 676, 676, 680, 682, 688, 688, 715, 725, 726, 731], "ζ = 1/2": [59, 59, 59, 59, 72, 72, 109, 109, 186, 186, 186, 186, 225, 225, 279, 279, 279, 279, 313, 313, 313, 313, 330, 330, 392, 392, 392, 392, 414, 414, 496, 496, 496, 496, 528, 528, 528, 528, 549, 549, 549, 549, 571, 571, 681, 681, 683, 683, 683, 683, 723, 723, 728, 728]}}, "density_of_states": {"bin_width_cm-1": 40, "percent_of_modes": [0, 2, 5, 6, 8, 4, 6, 6, 6, 8, 3, 4, 4, 8, 7, 3, 6, 7, 5], "percent_imaginary": 0.2}, "mean_frequency_cm-1": null, "zero_point_energy_meV_per_atom": null, "vibrational_entropy_J_per_K_mol_atoms": null, "isochoric_heat_capacity_J_per_K_mol_atoms": null}, "ground_state": {"method": "r²SCAN+U", "program": "our DFT code", "energy_above_hull_meV_per_atom": 72, "magnetic_order": "antiferromagnetic"}, "notes_on_the_results": {"notes": ["There are imaginary modes at 1 of the 4 wavevectors that were calculated. The lowest calculated mode is 82i cm⁻¹ at Γ. It has 45% of its kinetic energy on As and 43% on V, and moves the atoms mostly along c. V moves furthest. So the crystal would distort at 0 K, unless zero-point motion prevents it. Heat can make such a structure stable, which harmonic phonons can't show.", "The optical frequencies at Γ are without the shift of the longitudinal modes, which takes none above the highest.", "The sums over the modes don't count as values, since they need every mode to be real. With every imaginary mode, which is 0.2% of all, taken as a real one of the same size, the sums over the zone give a mean frequency of 410 cm⁻¹, a zero-point energy of 76.2 meV per atom, and at 298 K an entropy of 16.4 and a heat capacity of 17.8 J/(K·mol of atoms).", "The forces are those of its calculated antiferromagnetic order at 0 K."]}, "run_times": {"this_property": ["Our DFT code, r²SCAN+U single point, 48 runs (spin-polarised): from 19 s (18 atoms, 192 k-points) to 4.9 min (36 atoms, 96 k-points) on 16 vCPUs, summing to 1.8 h.", "Our DFT code, PBEsol+U single point, 4 runs (18 atoms, spin-polarised): from 10 s (48 k-points, light settings) to 20 s (75 k-points) on 4 vCPUs (Intel Xeon), summing to 60 s.", "Our DFT code, PBEsol+U single point (18 atoms, 320 k-points, spin-polarised): 13 s on 16 vCPUs (Intel Xeon).", "Our DFT code, PBEsol+U search for the lowest filling of the orbitals, 2 runs (18 atoms, 18 k-points, spin-polarised, light settings): 13 to 69 s each on 4 vCPUs (Intel Xeon).", "Our DFT code, PBEsol+U relaxation (18 atoms, 75 k-points, spin-polarised, 5 steps): 11 s on 16 vCPUs (Intel Xeon).", "Our DFT code, PBEsol+U single point with band energies, 2 runs (18 atoms, 320 k-points, spin-polarised): 28 s (bands at 100 k-points) and 46 s (bands at 35 k-points) on 16 vCPUs (Intel Xeon).", "Our DFT code, PBEsol+U DFPT permittivity and Born charges with their ground state (18 atoms, 196 k-points, further k-points of its own for the field's response, spin-polarised): 4.0 min on 16 vCPUs (Intel Xeon).", "phonopy, phonon spectrum and thermal properties from given force constants (18 atoms): 18 s on 4 vCPUs (Intel Xeon).", "phonopy, phonon density of states from given force constants (18 atoms): 8 s on 4 vCPUs (Intel Xeon).", "phonopy, phonon dispersion from given force constants (18 atoms): 2 s on 4 vCPUs (Intel Xeon).", "Together these used 31 vCPU-hours."]}}